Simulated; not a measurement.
{"formula": "KBaLaF6", "space_group": "P-6", "property": "relaxed structure and formation energy", "method": {"name": "r²SCAN", "program": "dft", "known_error": "On oxides and halides in our tests, it missed measured formation enthalpies by 0.07 eV per atom and volumes by 1% on average. Its competing phases and elements may have used any of our builds. Put on one zero, their energies agreed within 0.13 meV per atom in nine of ten, but about one magnetic run in fifty ended in another state."}, "notes": ["The hull is built from a list of measured and predicted phases of these elements, in the same method. Most of those were relaxed by a learned potential and then loosely by DFT, which in a few left the potential's cell as it was.", "A label such as F1 counts that element's sites, in the structure's order.", "The formation energy is relative to bcc K, bcc Ba, double hcp La and F₂ molecules.", "Our list of phases has no other structure of this formula, so none was compared.", "The gap of a halide in r²SCAN is typically 25 to 35% too narrow, by our tests."], "structure": {"cell": {"a": 6.638, "c": 3.854}, "sites": [["K", "1a", 0, 0, 0], ["Ba", "1c", "1/3", "2/3", 0], ["La", "1f", "2/3", "1/3", 0.5], ["F", "3j", 0.425, 0.1017, 0], ["F", "3k", 0.0527, 0.6886, 0.5]], "relaxed_in": "r²SCAN", "before_relaxation": {"source": "a calculated one, made by putting other elements into a structure from the Materials Project or the Crystallography Open Database and relaxing it with the learned potential PET-OMat", "space_group": "P3", "cell": {"a": 6.738, "c": 3.93}, "sites": [["K", "1a", 0, 0, 0], ["Ba", "1b", "1/3", "2/3", 0.2028], ["La", "1c", "2/3", "1/3", 0.69], ["F", "3d", 0.0515, 0.6682, 0.6973], ["F", "3d", 0.4173, 0.1074, 0.1951]]}}, "values": {"formation_energy_eV_per_atom": -4.082, "energy_above_hull_meV_per_atom": 0, "cohesive_energy_eV_per_atom": 5.43, "band_gap_eV": 7.28, "gap_is_direct": true, "least_direct_gap_eV": 7.28, "density_g_per_cm3": 4.85, "volume_Å3_per_atom": 16.34, "magnetic_order": "none", "dimensions_of_bonding": 3, "is_polar": false, "nearest_neighbours_Å": {"La–F": 2.47, "K–F": 2.55, "Ba–F": 2.64}, "neighbours": {"K": "9 F (3 at 2.55 and 6 at 2.97 Å)", "Ba": "9 F (3 at 2.64 and 6 at 2.73 Å) [BaF₉ tricapped trigonal prism]", "La": "9 F (3 at 2.47 and 6 at 2.49 Å) [LaF₉ tricapped trigonal prism]", "F1": "2 La at 2.49 Å, 1 K at 2.55 Å and 1 Ba at 2.64 Å", "F2": "1 La at 2.47 Å, 2 Ba at 2.73 Å and 2 K at 2.97 Å"}, "shortest_distances_of_other_pairs_Å": {"K–Ba": 3.83, "K–K": 3.85, "Ba–Ba": 3.85, "La–La": 3.85}, "lowest_mixture_of_other_formulas": [{"formula": "KLaF4", "space_group": "Pnma", "share_of_atoms": 0.667, "formation_energy_eV_per_atom": -4.025, "structure_is_from": "the Materials Project"}, {"formula": "BaF2", "space_group": "Fm-3m", "share_of_atoms": 0.333, "formation_energy_eV_per_atom": -4.183, "structure_is_from": "the Materials Project"}], "energy_above_that_mixture_meV_per_atom": -4}, "notes_on_the_results": {"notes": ["DFT reaches this structure both by itself and after a learned potential has taken the relaxation's first steps. No distortion of lower symmetry was looked for, except any that an order of spins or orbitals brings, so the crystal may be unstable against one.", "The crystal's relaxation began in space group P3 with 9 atoms in the primitive cell, and ended within 0.03 Å of the higher symmetry of space group P-6.", "Through its 9 F, Ba shares faces with 2 Ba, and edges with 6 La. Through its 9 F, La shares faces with 2 La, and edges with 6 Ba. That count leaves out K.", "No moments survive from a start with parallel spins.", "The band gap is direct, at Γ."]}, "run_times": {"relaxation_and_ground_state": ["The learned potential PET-MAD, first guess at the structure, which DFT may not use (9 atoms): 15 s on 4 vCPUs (AMD EPYC).", "r²SCAN single point, 2 runs (9 atoms, 72 k-points, spin-polarised): 19 to 20 s each on 4 vCPUs (Intel Xeon).", "r²SCAN relaxation, 2 runs (9 atoms, 7 steps): 21 s (36 k-points) and 27 s (72 k-points) on 4 vCPUs (Intel Xeon).", "r²SCAN relaxation (9 atoms, 300 k-points, 2 steps): 7 s on 16 vCPUs (AMD EPYC).", "r²SCAN single point with band energies, 2 runs (9 atoms, 72 k-points): 9 s (bands at 4 k-points) and 20 s (bands at 74 k-points) on 4 vCPUs (Intel Xeon).", "Together these used 11 vCPU-minutes."]}}